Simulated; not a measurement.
{"formula": "KBr", "space_group": "Fm-3m", "property": "the bulk modulus, at the volume where the RPA's energy is least", "method": {"name": "the RPA on the bulk modulus, starting from the crystal as relaxed in r²SCAN+rVV10", "program": "VASP 6.6.1; our DFT code", "by_quantity": ["bulk modulus: RPA"], "in_general": "Exact exchange plus correlation in the random-phase approximation (RPA), on r²SCAN's orbitals, at five volumes, without vibrations. The ground state's own method gives the curve's shape. Against measurements listed by Goldzak et al. (2022) and Levämäki et al. (2014), it missed on average by 2% for seven simple insulators, 4% for ten nonmagnetic transition metals and 7% for five soft metals. r²SCAN missed by 3, 8 and 6%. VASP gives the exchange and correlation energies, or our DFT code for a soft metal, and in a check the other repeats them. Our own scripts choose the cells, combine and extrapolate the runs, and fit the curve.", "caveats": ["The error is judged from the energies' scatter and their changes with the settings, and from the error of the volume, on which a modulus depends steeply. It leaves out the RPA's own error."]}, "notes": ["VASP calculated the energy by the RPA, with exact exchange, on r²SCAN's orbitals, at 28.63, 31.64, 34.97, 38.65 and 42.71 Å³ per atom.", "The error is judged from the energies' scatter and their changes with the settings, and from the error of the volume, on which a modulus depends steeply. It leaves out the RPA's own error. The calculations went as far as 64 k-points."], "values": {"bulk_modulus_by_the_RPA_in_GPa": 17}, "structure": {"cell": {"a": 6.54}, "sites": [["K", "4a", 0, 0, 0], ["Br", "4b", 0.5, 0.5, 0.5]], "relaxed_in": "r²SCAN+rVV10", "starting_structure": "a measured one from the Crystallography Open Database"}, "notes_on_the_results": {"notes": ["Bulk modulus by the RPA: 17 ± 2 GPa, at zero pressure and without vibrations. That is at 34.96 Å³ per atom, where its energy is least.", "From the same cells r²SCAN+rVV10 gives 18 GPa, at its own 34.97 Å³ per atom. The two methods' own moduli differ by no more than the error, so this doesn't settle which is the larger.", "At those volumes the RPA's energy lies 91, 19, 0, 15 and 62 meV per atom above the lowest of them, and r²SCAN+rVV10's figures are 94, 21, 0, 17 and 63.", "r²SCAN+rVV10's curve is scaled and tilted to fit the RPA's energies, which scatter about it by 1.4 meV per atom. The symmetry is kept, so nothing here tests whether the crystal is stable."], "on_the_method": {"uncertainty_of_the_calculation": {"bulk modulus": "1.3 GPa"}}}, "run_times": {"this_calculation": ["Our DFT code, r²SCAN+rVV10 relaxation in a fixed cell, 5 runs (2 atoms, 8×8×8 k-mesh, 1 step): 2 to 3 s each on 4 vCPUs, summing to 14 s."]}}